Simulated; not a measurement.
{"formula": "CdS", "space_group": "P6_3mc", "property": "surface energy and band edges", "of": {"face": "(1 0 -1 0)", "termination": "half a plane of CdS, with CdS at 1.19 Å beneath it as cut"}, "method": {"name": "r²SCAN+rVV10 on a slab, with HSE06 for the band edges that are marked so", "program": "dft", "known_error": "In our tests on ten faces, ionisation energies were on average 0.4 eV off in HSE06 and 0.8 in r²SCAN, and up to 1.1 and 1.7 too low (MgO), and seven faces' affinities 0.3 and 0.4 eV off on average, and up to 0.9 and 1.2; the surface energy is untested."}, "notes": ["The band edges are the crystal's own, and leave out the face's states in the gap.", "The cut leaves half of one plane on each side, and a face that ends in a whole plane can have very different values.", "The cut breaks 7.2 Cd–S (2.53 Å) bonds per nm², for the two new faces together.", "The slab is bare and stoichiometric. A learned potential (PET-OMat) chose its cut and starting positions, from which r²SCAN+rVV10 relaxed it, with its middle held. A reconstruction may have been missed.", "The remaining notes are on the crystal's structure and ground state.", "A crystal with this formula and space group has been made, but this one began from another, predicted structure, and needn't have the same arrangement of atoms.", "The gap in r²SCAN+rVV10 is typically 20 to 30% too narrow, by our tests."], "structure": {"cell": {"a": 4.139, "c": 20.245}, "sites": [["Cd", "2a", 0, 0, 0], ["Cd", "2b", "1/3", "2/3", 0.1665], ["Cd", "2b", "1/3", "2/3", 0.8332], ["S", "2a", 0, 0, 0.1252], ["S", "2b", "1/3", "2/3", 0.2917], ["S", "2b", "1/3", "2/3", 0.9584]], "relaxed_in": "r²SCAN+rVV10", "starting_structure": "a calculated one from the Alexandria database", "slab": {"atoms": 60, "thickness_A": 17.9, "surface_cell": {"a": 4.14, "b": 20.24, "gamma": 90.0}}}, "values": {"surface_energy_J_per_m2": 0.78, "ionisation_energy_eV": 6.38, "electron_affinity_eV": 4.84, "ionisation_energy_hse06_eV": 6.74, "electron_affinity_hse06_eV": 4.57, "gap_at_face_eV": 0.48, "filled_surface_states_above_valence_top_eV": 1.07, "tensile_surface_stress_averaged_over_directions_N_per_m": -0.3, "outer_atoms_move_out_from_slab_middle_A": {"Cd": -0.69, "S": 0.14}}, "measured": ["Measured on CdS (wurtzite, P63mc): electron affinity 4.73 eV.", "Measured on CdS (phase not stated): ionisation energy 7.26 eV (photothreshold)."], "ground_state": {"method": "r²SCAN+rVV10", "program": "dft", "energy_above_hull_meV_per_atom": 0, "magnetic_order": "none"}, "notes_on_the_results": {"notes": ["Another cut of this face gives 0.85 J/m²."]}, "run_times": {"this_property": ["The learned potential PET-OMat, first guess at the structure, which DFT may not use (12 atoms): 9 s on 4 vCPUs (AMD EPYC).", "The learned potential PET-OMat, screening and relaxations of candidate slabs, 3 runs (at most 128 atoms): from 89 s (1 face) to 5.2 min (13 faces) on 16 vCPUs (AMD EPYC), summing to 10 min.", "r²SCAN+rVV10 relaxation in a fixed cell, 11 runs (cell with vacuum): from 29 s (36 atoms, 4 k-points, 5 steps) to 2.4 min (144 atoms, 2 k-points, 5 steps) on 16 vCPUs (AMD EPYC), summing to 14 min.", "r²SCAN+rVV10 single point, 15 runs: from 19 s (12 atoms, 150 k-points) to 3.0 min (144 atoms, 6 k-points, cell with vacuum) on 16 vCPUs (AMD EPYC), summing to 15 min.", "r²SCAN+rVV10 single point, 5 runs: from 13 s (12 atoms, 36 k-points) to 62 s (36 atoms, 4 k-points, cell with vacuum) on 4 vCPUs (AMD EPYC), summing to 3.1 min.", "r²SCAN+rVV10 single point with band energies, 5 runs (cell with vacuum): from 2.2 min (60 atoms, 14 k-points, bands at 15 k-points) to 7.3 min (144 atoms, 6 k-points, bands at 9 k-points) on 16 vCPUs (AMD EPYC), summing to 21 min.", "r²SCAN+rVV10 single point with band energies, 2 runs (12 atoms, bands at 1 k-point): 11 s (25 k-points) and 17 s (72 k-points) on 4 vCPUs (AMD EPYC).", "HSE06 single point (12 atoms, 72 k-points): 38 s on 16 vCPUs (AMD EPYC).", "HSE06 single point, 5 runs (cell with vacuum): from 1.9 min (36 atoms, 4 k-points) to 7.1 min (96 atoms, 2 k-points) on 16 vCPUs, summing to 21 min.", "Together these used 22 vCPU-hours.", "These runs were for 5 cuts of its faces together."]}}